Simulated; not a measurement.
{"series": "Guests put into the same voids of amorphous NbN, in which only the guest changes", "guest": "Rh", "host": "amorphous NbN", "what": "One extra Rh atom, put in turn into each cell's roomiest void and the roomiest that lies 4.5 Å or more from that, and the lowest way that was found out of the place in which it comes to rest. That can be the site of a host atom, which it has pushed away. These are single hops, often uphill or with neighbours moving too, and not a path across the film.", "method": "Plane-wave PAW DFT in our DFT code, in neutral cells at the host's own lattice, with a Gaussian smearing of 0.1 eV and no vibrational terms. r²SCAN relaxed the atoms to about 0.025 eV/Å, and ran climbing-image elastic bands to 0.06, at the one k-point (¼, ¼, ¼) and without the program's default test that a top has only one unstable direction. Its energies are single points with a search for lower electronic states, on a shifted 2×2×2 mesh, with a smooth cutoff centred on 510 eV, and are extrapolated to no smearing. PBEsol and RPBE have the same structures, scaled to the host's volume in that functional, with no relaxation or search of their own, so a very low barrier can come out negative. They start from r²SCAN's state, or for a foreign guest from V to Ni afresh, with a moment on it.", "search": "The learned potential PET-MAD-S 1.6 let the guest fall, up to six times, to any lower state that it found within 2 Å or behind a barrier under 0.3 eV. It then pulled it in up to 16 directions until it rested in a well 2 Å or more away, and relaxed up to six of those paths. r²SCAN ran up to four of the lowest. From r²SCAN's start, another learned potential then made bands to up to 32 points around the guest, and r²SCAN ran up to three of the lowest. Where r²SCAN met a lower start, both searches proposed again from there, for up to six rounds in all. r²SCAN's lowest band from the last start that moves the guest 1.8 Å or more is given, with any that ends in a well preferred. In 1 of the voids a like guest's result pointed to a much lower path or site, so its path, or its whole structure with this guest in its place, was tried too, with more rounds from any lower start. ", "definitions": "The solution energy is the cell's with the guest, less the host's and that of an atom of the guest's element. Where the host relaxed to a lower state once the guest was taken out, that state is the reference (host_settled_by_eV). The barrier is the path's top over its start, and the top over the element is the sum of those two. Any settling of the glass along the path counts in its top and end. An element's reference is its crystal, relaxed in each functional: face-centred cubic Rh. A rate is (kT/h) exp(−barrier/kT), with that prefactor assumed, for a guest that is already at the start. It ignores the hop back, and so is no rate of diffusion. Neighbours lie within 0.45 Å of the sum of the two covalent radii. Charges and volumes are Bader's, and are null where the program warned of unstable basins at or beside the guest, and for Be, whose charges proved erratic. Moments are Hirshfeld's, and in a host that is otherwise no magnet a small one on the cell alone may be an artefact. atoms_near lists those within 3.6 Å of the guest, by their x, y and z from it in Å. band is at the one k-point, and gives each image's distance of the guest from its start in Å, and its energy in eV. Of the other bands, an unfinished one was usually stopped as too high, so its top is no saddle, and one to no well ends under 0.05 eV below its top. band's_warnings are the program's own codes. estimated_change_at_a_relaxed_volume_eV comes from the pressures and the bulk modulus, and isn't included in any value.", "lab_check": "This missed its check. It rests on three loose measurements of Cu's activation energy, with a mark of 25% on average. The last probably includes the energy of solution, and our mean top over the element is 58% under it. We found no value that we could use for amorphous Ta–N, Ta–Si–N, Ti–Si–N, W–N or a carbide. In 32 scored cases in metallic glasses the same barrier was on average 53% off, and too low in all. So these single hops' barriers and rates shouldn't be taken for those of long-range diffusion. No solution energy was checked.", "known_errors": "Sites differ, so in nitrides and carbides a case's mean solution energy has a standard error of about 0.24 eV (34% of its typical size), and its mean barrier one of 0.23 eV (18%). In other hosts those are 0.16 eV (26%) and 0.18 eV (16%). A missed path leaves a barrier too high, and a missed site leaves a solution energy too high and usually its barrier too low. A settling of the glass that no run exposed counts as binding, and leaves a solution energy too low. The later rounds of the search lowered the first round's top by over 0.1 eV in 161 of 791 voids. In 5% of hops the motion across the top is chiefly the host's, so the barrier of the guest's own step may differ. In 15 cases, a search twice as hard from another seed moved 90 solution energies by a mean of 0.24 eV (31% of their mean size): 22 down and 14 up by over 0.1 eV, and at worst by 2.0. It moved 88 barriers by a mean of 0.29 eV (22% of their mean size): 22 down and 24 up by over 0.1 eV, and at worst by 2.5. It moved those 15 cases' mean barriers by a mean of 0.16 eV (12% of their mean size). Going from the one k-point to the mesh moved 1309 barriers of voids and vacancies by a mean of 0.05 eV (5% of their mean size), and a 3×3×3 mesh then moved 16 voids' barriers by a mean of 0.02 eV (1% of their mean size). VASP's r²SCAN, on the same structures, differed from 23 barriers by a mean of 0.005 eV (0.5% of their mean size). The test of a top's order left 13 voids' barriers unchanged, 12 of them in metallic glasses. Three more, in trial cells of nitrides, gave no comparison, as the repeat found a lower start. No larger cell was tried.", "the_host": {"cells": "3 periodic cells with no surface, chosen from four or five for a low energy and no strong Bragg peak, though so small a cell can be partly ordered or demixed. Learned potentials quenched them from the melt (NEP89, under 1 GPa, at about 100 K/ps; PET-MAD-S 1.6 at about 200 K/ps), with springs to keep hot anions from pairing. The learned PET-MAD-S 1.6 annealed each briefly and kept whichever of 500 or more local disturbances, swaps of unlike atoms among them, lowered it, and r²SCAN relaxed it to about zero stress. Such a glass can still settle further, and a deposited film can be more porous, less pure or crystalline.", "atoms_in_a_cell": {"N": 56, "Nb": 56}, "in_r²SCAN_without_spin": {"density_g_cm3": 7.47, "one_cell's_rough_bulk_modulus_GPa": 240, "states_at_the_Fermi_level_per_eV_and_atom": 0.36, "mean_Bader_charges_e": {"N": -1.64, "Nb": 1.64}}}, "over_the_voids": {"solution_energy_eV": {"count": 6, "mean": {"r²SCAN": 0.21, "PBEsol": 0.09, "RPBE": 0.33}, "r²SCAN's_range": [-0.42, 0.87], "r²SCAN's_standard_error": 0.24, "methods'_agreement_beyond_0.05_eV": {"on_each_member's_sign": {"agree": 5, "disagree": 0, "too_close_to_tell": 1}, "on_each_pair's_order": {"agree": 12, "disagree": 0, "too_close_to_tell": 3}}}, "barrier_eV": {"count": 6, "mean": {"r²SCAN": 1.67, "PBEsol": 1.61, "RPBE": 1.48}, "r²SCAN's_range": [1.03, 2.37], "r²SCAN's_standard_error": 0.23, "methods'_agreement_beyond_0.05_eV": {"on_each_member's_sign": {"agree": 6, "disagree": 0}, "on_each_pair's_order": {"agree": 13, "disagree": 1, "too_close_to_tell": 1}}}, "top_over_the_element_eV": {"count": 6, "mean": {"r²SCAN": 1.88, "PBEsol": 1.7, "RPBE": 1.81}, "r²SCAN's_range": [3.23], "r²SCAN's_standard_error": 0.34, "methods'_agreement_beyond_0.05_eV": {"on_each_member's_sign": {"agree": 6, "disagree": 0}, "on_each_pair's_order": {"agree": 15, "disagree": 0}}}}, "voids": [{"cell": 1, "solution_energy_eV": {"r²SCAN": 0.62, "PBEsol": 0.45, "RPBE": 0.81}, "barrier_eV": {"r²SCAN": 1.66, "PBEsol": 1.57, "RPBE": 1.59}, "top_over_the_element_eV": {"r²SCAN": 2.28, "PBEsol": 2.02, "RPBE": 2.4}, "end_over_start_eV": {"r²SCAN": 1.41, "PBEsol": 1.4, "RPBE": 1.31}, "log10_of_the_hop's_rate_per_s": {"100 °C": {"r²SCAN": -9.6, "PBEsol": -8.3, "RPBE": -8.6, "spread": 1.3}, "400 °C": {"r²SCAN": 0.7, "PBEsol": 1.4, "RPBE": 1.3, "spread": 0.7}}, "in_r²SCAN": {"start's_distance_from_the_void_Å": 0.1, "at_the_start": {"neighbours": {"N": {"count": 4, "shortest_Å": 2.05, "mean_Å": 2.18}, "Nb": {"count": 9, "shortest_Å": 2.65, "mean_Å": 2.87}}, "charge_e": -0.11, "volume_Å³": 14.5, "moment_μB": 0.0}, "host_atoms_displaced_over_1_Å_at_the_start": {}, "rise_in_the_cell's_pressure_on_insertion_GPa": 1.22, "estimated_change_at_a_relaxed_volume_eV": {"solution_energy": -0.03, "barrier": 0.01}, "at_the_top": {"neighbours": {"N": {"count": 3, "shortest_Å": 2.13, "mean_Å": 2.16}, "Nb": {"count": 7, "shortest_Å": 2.58, "mean_Å": 2.91}}, "charge_e": -0.27, "volume_Å³": 17.4, "moment_μB": 0.0, "atoms_near": "N 0.35 -1.32 -1.64; N 0.97 -1.60 1.05; N 1.22 1.82 0.21; Nb -0.23 1.89 1.74; Nb 2.27 -1.31 -0.75; Nb -1.24 -2.17 1.12; Nb -1.56 -0.84 -2.17; Nb -2.98 0.19 0.23; N -2.34 1.04 -1.56; Nb 2.69 1.37 -1.17; N 1.46 0.72 2.80; N 3.22 0.17 0.45; N -2.32 1.85 1.39; Nb 0.38 -1.18 3.07; N -2.73 -1.78 -0.74; Nb 1.14 -0.35 -3.31; Nb -1.90 2.93 -0.57; N -0.31 3.01 -1.94"}, "moving_most_across_the_top": "the guest", "at_the_end": {"neighbours": {"N": {"count": 3, "shortest_Å": 2.12, "mean_Å": 2.26}, "Nb": {"count": 6, "shortest_Å": 2.52, "mean_Å": 2.76}}, "charge_e": -0.41, "volume_Å³": 17.4, "moment_μB": 0.0}, "jump_Å": 2.28, "neighbours_left_behind": 8, "other_atoms_that_moved_over_1_Å": ["N 2.2", "Nb 1.4", "N 1.0"], "band": [[0.0, 0.0], [0.1, 0.36], [0.1, 1.17], [0.2, 1.06], [0.3, 0.78], [0.6, 0.6], [1.0, 0.59], [1.3, 1.11], [1.8, 1.57], [2.2, 1.5], [2.3, 1.36]], "other_bands'_tops_eV": ["3.10 (unfinished)", "3.10 (unfinished)", "3.26 (unfinished)"], "moved_with_spin": false, "rise_in_the_cell's_pressure_from_start_to_top_GPa": -0.24}}, {"cell": 1, "solution_energy_eV": {"r²SCAN": 0.87, "PBEsol": 0.89, "RPBE": 0.93}, "barrier_eV": {"r²SCAN": 2.36, "PBEsol": 2.24, "RPBE": 2.11}, "top_over_the_element_eV": {"r²SCAN": 3.23, "PBEsol": 3.14, "RPBE": 3.03}, "end_over_start_eV": {"r²SCAN": 0.86, "PBEsol": 0.81, "RPBE": 0.8}, "log10_of_the_hop's_rate_per_s": {"100 °C": {"r²SCAN": -18.9, "PBEsol": -17.4, "RPBE": -15.5, "spread": 3.4}, "400 °C": {"r²SCAN": -4.5, "PBEsol": -3.7, "RPBE": -2.6, "spread": 1.9}}, "in_r²SCAN": {"start's_distance_from_the_void_Å": 0.7, "at_the_start": {"neighbours": {"N": {"count": 2, "shortest_Å": 2.19, "mean_Å": 2.2}, "Nb": {"count": 8, "shortest_Å": 2.57, "mean_Å": 2.8}}, "charge_e": -0.83, "volume_Å³": 18.0, "moment_μB": 0.0, "atoms_near": "N -1.11 0.25 -1.88; N 1.47 -1.65 0.12; Nb -1.52 -0.52 2.00; Nb 1.65 -0.31 1.96; Nb -1.71 1.86 -0.54; Nb -0.53 -2.77 0.20; Nb 1.38 2.50 0.31; Nb 0.55 1.44 -2.45; Nb 2.79 0.05 -0.87; N -2.41 -1.71 0.44; N 1.53 -0.47 -2.53; Nb -2.15 -1.49 -1.76; N -0.15 2.96 -1.07; N -0.24 -2.48 -2.07; N -0.29 -2.40 2.24; N 3.01 1.19 0.97; N 0.13 -0.07 3.50"}, "host_atoms_displaced_over_1_Å_at_the_start": {"N": 1}, "rise_in_the_cell's_pressure_on_insertion_GPa": 2.54, "estimated_change_at_a_relaxed_volume_eV": {"solution_energy": -0.12, "barrier": -0.08}, "at_the_top": {"neighbours": {"N": {"count": 1, "shortest_Å": 2.44, "mean_Å": 2.44}, "Nb": {"count": 6, "shortest_Å": 2.34, "mean_Å": 2.71}}, "charge_e": -0.85, "volume_Å³": 19.2, "moment_μB": 0.0, "atoms_near": "Nb -1.32 -1.60 1.09; N 0.29 2.38 0.49; Nb 1.77 1.60 -0.85; Nb 1.92 -1.27 1.13; Nb -1.65 1.00 -1.73; Nb -0.17 1.46 2.34; N 0.11 1.92 -2.08; N -1.91 0.15 2.18; N 0.35 -1.33 2.61; N -1.10 -0.71 -2.79; N 3.21 0.18 0.05; N 1.65 -2.76 -0.80; N -2.44 2.31 -0.23; N -2.04 -2.65 -0.62; Nb 0.71 0.34 -3.36; Nb 2.93 -1.02 -1.76"}, "moving_most_across_the_top": "the guest", "at_the_end": {"neighbours": {"N": {"count": 2, "shortest_Å": 2.02, "mean_Å": 2.04}, "Nb": {"count": 7, "shortest_Å": 2.48, "mean_Å": 2.76}}, "charge_e": -0.6, "volume_Å³": 18.5, "moment_μB": 0.0}, "jump_Å": 3.16, "neighbours_left_behind": 7, "other_atoms_that_moved_over_1_Å": ["Nb 1.7"], "band": [[0.0, 0.0], [0.2, 0.65], [1.4, 2.41], [2.0, 2.22], [2.0, 1.72], [2.2, 1.61], [3.2, 0.55], [3.2, 0.99], [3.2, 0.97]], "band's_warnings": ["neb_end_point"], "other_bands'_tops_eV": ["2.57", "2.67 (unfinished)", "3.60 (unfinished)"], "moved_with_spin": false, "rise_in_the_cell's_pressure_from_start_to_top_GPa": 0.82}}, {"cell": 2, "solution_energy_eV": {"r²SCAN": 0.69, "PBEsol": 0.73, "RPBE": 0.91}, "barrier_eV": {"r²SCAN": 1.03, "PBEsol": 0.85, "RPBE": 0.65}, "top_over_the_element_eV": {"r²SCAN": 1.72, "PBEsol": 1.58, "RPBE": 1.56}, "end_over_start_eV": {"r²SCAN": 0.44, "PBEsol": 0.24, "RPBE": 0.14}, "log10_of_the_hop's_rate_per_s": {"100 °C": {"r²SCAN": -1.0, "PBEsol": 1.4, "RPBE": 4.1, "spread": 5.1}, "400 °C": {"r²SCAN": 5.5, "PBEsol": 6.8, "RPBE": 8.3, "spread": 2.8}}, "in_r²SCAN": {"start's_distance_from_the_void_Å": 1.4, "at_the_start": {"neighbours": {"N": {"count": 3, "shortest_Å": 2.0, "mean_Å": 2.17}, "Nb": {"count": 6, "shortest_Å": 2.54, "mean_Å": 2.9}}, "charge_e": 0.02, "volume_Å³": 17.1, "moment_μB": 0.0}, "host_atoms_displaced_over_1_Å_at_the_start": {"Nb": 1}, "rise_in_the_cell's_pressure_on_insertion_GPa": 1.99, "estimated_change_at_a_relaxed_volume_eV": {"solution_energy": -0.07, "barrier": -0.13}, "at_the_top": {"neighbours": {"N": {"count": 3, "shortest_Å": 1.99, "mean_Å": 2.18}, "Nb": {"count": 7, "shortest_Å": 2.58, "mean_Å": 2.84}}, "charge_e": -0.2, "volume_Å³": 18.0, "moment_μB": 0.0, "atoms_near": "N -0.28 -1.28 1.50; N 0.20 1.78 -0.86; N -2.42 0.38 0.77; Nb -1.25 -2.26 -0.06; Nb 1.97 0.98 -1.55; Nb 2.07 -1.71 -0.45; Nb -1.54 2.32 0.52; Nb -1.48 0.16 2.56; Nb -0.39 -1.49 -2.63; Nb -0.98 1.47 -2.50; N 0.50 -3.04 -0.64; N -0.53 2.03 2.37; N 3.17 0.18 0.00; N -2.36 -1.55 -1.79; N 0.73 0.15 -3.29"}, "moving_most_across_the_top": "the guest", "at_the_end": {"neighbours": {"N": {"count": 3, "shortest_Å": 2.07, "mean_Å": 2.16}, "Nb": {"count": 8, "shortest_Å": 2.58, "mean_Å": 2.82}}, "charge_e": -0.4, "volume_Å³": 16.9, "moment_μB": 0.0}, "jump_Å": 3.1, "neighbours_left_behind": 6, "other_atoms_that_moved_over_1_Å": ["Nb 1.3"], "band": [[0.0, 0.0], [0.9, 0.75], [1.4, 0.91], [1.3, 0.72], [1.5, 0.86], [1.5, 0.84], [1.6, 0.64], [2.0, 0.87], [2.6], [3.0, 0.97], [3.1, 0.51]], "other_bands'_tops_eV": ["1.24", "1.06 (to no well)", "1.37 (unfinished)", "2.13 (unfinished)", "2.15 (unfinished)"], "moved_with_spin": false, "rise_in_the_cell's_pressure_from_start_to_top_GPa": 1.37}}, {"cell": 2, "took_the_site_of_a_host_atom": "Nb", "doubts": ["Some of these results are doubtful; see the notes after them."], "solution_energy_eV": {"r²SCAN": -0.42, "PBEsol": -0.43, "RPBE": -0.27}, "barrier_eV": {"r²SCAN": 2.37, "PBEsol": 2.25, "RPBE": 2.14}, "top_over_the_element_eV": {"r²SCAN": 1.96, "PBEsol": 1.83, "RPBE": 1.87}, "end_over_start_eV": {"r²SCAN": 2.27, "PBEsol": 2.21, "RPBE": 2.07}, "log10_of_the_hop's_rate_per_s": {"100 °C": {"r²SCAN": -19.2, "PBEsol": -17.6, "RPBE": -16.0, "spread": 3.2}, "400 °C": {"r²SCAN": -4.6, "PBEsol": -3.7, "RPBE": -2.9, "spread": 1.7}}, "host_settled_by_eV": {"r²SCAN": 0.9}, "in_r²SCAN": {"start's_distance_from_the_void_Å": 2.0, "at_the_start": {"neighbours": {"N": {"count": 2, "shortest_Å": 2.11, "mean_Å": 2.13}, "Nb": {"count": 9, "shortest_Å": 2.68, "mean_Å": 3.0}}, "charge_e": -0.42, "volume_Å³": 19.1, "moment_μB": 0.0, "atoms_near": "N -1.68 -1.18 -0.47; N 0.99 1.90 0.24; Nb 2.36 0.75 -1.02; Nb -2.79 0.55 0.24; Nb -1.00 -2.51 0.96; N 1.74 -0.87 -2.19; Nb -0.09 2.56 -1.44; N -1.63 0.99 2.28; Nb -0.71 2.55 1.42; Nb 2.06 1.35 1.91; Nb -2.16 -0.12 -2.29; Nb 2.22 -2.17 -0.62; Nb 1.83 -1.46 2.22; N -1.97 2.59 -0.29; N 1.06 -3.00 0.99; N -0.54 -1.74 2.91; N -0.69 -1.47 -3.18"}, "host_atoms_displaced_over_1_Å_at_the_start": {"Nb": 1}, "estimated_change_at_a_relaxed_volume_eV": {"solution_energy": 0.02, "barrier": -0.03}, "at_the_top": {"neighbours": {"N": {"count": 2, "shortest_Å": 2.0, "mean_Å": 2.1}, "Nb": {"count": 7, "shortest_Å": 2.58, "mean_Å": 2.81}}, "charge_e": -0.31, "volume_Å³": 17.8, "moment_μB": 0.0, "atoms_near": "N -1.67 1.01 0.42; N -0.16 -1.75 1.34; Nb -0.37 2.55 -0.11; N 1.71 0.05 2.03; Nb 2.37 1.32 0.40; Nb -1.84 -0.45 1.99; N 1.38 2.02 -1.29; Nb -0.76 -2.60 -0.63; Nb 2.24 -1.54 0.70; Nb -2.58 0.30 -1.27; N -1.56 -1.33 -2.11; Nb 0.34 1.43 2.72; N 1.37 -2.99 -0.61; N 1.30 2.81 1.51; N -1.57 2.62 -1.84"}, "moving_most_across_the_top": "Nb, 3.1 Å from the guest", "at_the_end": {"neighbours": {"N": {"count": 3, "shortest_Å": 2.01, "mean_Å": 2.08}, "Nb": {"count": 8, "shortest_Å": 2.51, "mean_Å": 2.86}}, "charge_e": -0.22, "volume_Å³": 17.5, "moment_μB": 0.0}, "jump_Å": 1.99, "neighbours_left_behind": 6, "other_atoms_that_moved_over_1_Å": [], "band": [[0.0, 0.0], [0.3, 0.21], [0.7, 0.96], [1.1, 1.54], [1.4, 1.9], [1.6, 2.28], [1.6, 2.19], [1.8, 2.17], [2.0, 2.11]], "other_bands'_tops_eV": ["2.28", "2.89 (unfinished)", "3.14 (unfinished)", "3.44 (unfinished)", "3.70 (unfinished)"], "moved_with_spin": false, "rise_in_the_cell's_pressure_from_start_to_top_GPa": 1.3}, "notes_on_the_results": {"doubts": ["The host settled by 0.9 eV around this guest, so its cell is no longer quite the one that other guests met."]}}, {"cell": 3, "solution_energy_eV": {"r²SCAN": -0.12, "PBEsol": -0.45, "RPBE": 0.0}, "barrier_eV": {"r²SCAN": 1.25, "PBEsol": 1.49, "RPBE": 1.1}, "top_over_the_element_eV": {"r²SCAN": 1.13, "PBEsol": 1.04, "RPBE": 1.1}, "end_over_start_eV": {"r²SCAN": 0.87, "PBEsol": 1.01, "RPBE": 0.79}, "log10_of_the_hop's_rate_per_s": {"100 °C": {"r²SCAN": -4.0, "PBEsol": -7.2, "RPBE": -2.0, "spread": 5.2}, "400 °C": {"r²SCAN": 3.8, "PBEsol": 2.0, "RPBE": 4.9, "spread": 2.9}}, "in_r²SCAN": {"start's_distance_from_the_void_Å": 1.5, "at_the_start": {"neighbours": {"N": {"count": 3, "shortest_Å": 2.07, "mean_Å": 2.18}, "Nb": {"count": 8, "shortest_Å": 2.67, "mean_Å": 2.97}}, "charge_e": -0.26, "volume_Å³": 17.8, "moment_μB": 0.0, "atoms_near": "N 0.55 -1.81 0.83; N -0.13 2.09 -0.46; N 0.57 1.14 1.96; Nb 1.96 -0.44 1.76; Nb -1.55 -1.18 -1.85; Nb 1.90 1.68 -1.04; Nb -0.99 2.27 1.51; Nb -1.29 1.76 -1.94; Nb 1.32 -0.99 -2.45; N -2.81 0.43 -1.11; N -2.32 -2.37 -0.37; N -0.66 0.03 -3.27; Nb -0.55 -2.25 2.52; N 3.06 1.38 0.67; Nb -0.21 -3.42 -0.36; N 3.12 -0.32 -1.48; N -2.90 1.18 1.63; N -0.18 -2.67 -2.37"}, "host_atoms_displaced_over_1_Å_at_the_start": {"N": 1, "Nb": 2}, "rise_in_the_cell's_pressure_on_insertion_GPa": 0.82, "estimated_change_at_a_relaxed_volume_eV": {"solution_energy": -0.02, "barrier": -0.08}, "at_the_top": {"neighbours": {"N": {"count": 3, "shortest_Å": 1.98, "mean_Å": 2.2}, "Nb": {"count": 6, "shortest_Å": 2.43, "mean_Å": 2.78}}, "charge_e": -0.23, "volume_Å³": 17.1, "moment_μB": 0.0, "atoms_near": "N -0.80 -1.37 1.18; N -1.05 1.87 -0.24; Nb 0.36 -0.33 -2.38; N 2.07 0.48 -1.24; Nb 0.88 2.42 -0.75; Nb 1.47 0.81 2.22; Nb 1.14 -2.09 1.57; N -0.24 1.88 2.24; Nb -2.48 -0.39 -1.57; Nb -1.21 -2.74 -0.25; N -1.20 -1.98 -2.21; N 2.18 2.33 0.80; N 2.83 -0.69 1.79; N -1.58 0.84 -2.96"}, "moving_most_across_the_top": "the guest", "at_the_end": {"neighbours": {"N": {"count": 2, "shortest_Å": 2.03, "mean_Å": 2.05}, "Nb": {"count": 9, "shortest_Å": 2.7, "mean_Å": 2.94}}, "charge_e": -0.35, "volume_Å³": 16.4, "moment_μB": 0.0}, "jump_Å": 2.35, "neighbours_left_behind": 5, "other_atoms_that_moved_over_1_Å": ["N 1.1", "Nb 1.1"], "band": [[0.0, 0.0], [0.0, 0.28], [0.3, 0.56], [0.6, 0.6], [1.2, 1.3], [1.4, 1.27], [1.5, 1.28], [1.8, 1.27], [2.2, 1.07], [2.3, 0.97], [2.4, 1.0]], "band's_warnings": ["neb_end_point"], "other_bands'_tops_eV": ["1.30", "2.20", "2.84", "3.16", "1.26 (to no well)", "3.08 (unfinished)", "3.38 (unfinished)"], "moved_with_spin": false, "rise_in_the_cell's_pressure_from_start_to_top_GPa": 1.38}}, {"cell": 3, "took_the_site_of_a_host_atom": "Nb", "solution_energy_eV": {"PBEsol": -0.65, "RPBE": -0.39}, "barrier_eV": {"r²SCAN": 1.36, "PBEsol": 1.27, "RPBE": 1.27}, "top_over_the_element_eV": {"PBEsol": 0.62, "RPBE": 0.88}, "end_over_start_eV": {"r²SCAN": 1.08, "PBEsol": 1.05, "RPBE": 1.02}, "log10_of_the_hop's_rate_per_s": {"100 °C": {"r²SCAN": -5.5, "PBEsol": -4.3, "RPBE": -4.2, "spread": 1.3}, "400 °C": {"r²SCAN": 3.0, "PBEsol": 3.6, "RPBE": 3.7, "spread": 0.7}}, "in_r²SCAN": {"start's_distance_from_the_void_Å": 2.5, "at_the_start": {"neighbours": {"N": {"count": 3, "shortest_Å": 2.14, "mean_Å": 2.19}, "Nb": {"count": 8, "shortest_Å": 2.73, "mean_Å": 3.04}}, "charge_e": -0.23, "volume_Å³": 18.9, "moment_μB": 0.0, "atoms_near": "N 2.08 0.14 -0.49; N -0.90 1.68 -1.10; N -2.18 -0.45 0.21; Nb 2.16 -0.96 1.37; Nb -2.13 -0.04 -1.80; Nb 0.13 -2.83 0.63; Nb 1.84 -1.57 -1.67; Nb -1.83 -0.80 2.16; N -0.49 -0.50 -3.00; Nb 0.01 3.15 -0.06; N -0.75 0.63 3.10; Nb 0.19 1.75 -2.88; N 0.45 -3.15 -1.38; Nb 0.56 2.13 2.73"}, "host_atoms_displaced_over_1_Å_at_the_start": {"N": 3, "Nb": 1}, "rise_in_the_cell's_pressure_on_insertion_GPa": 1.51, "estimated_change_at_a_relaxed_volume_eV": {"solution_energy": -0.05, "barrier": -0.06}, "at_the_top": {"neighbours": {"N": {"count": 4, "shortest_Å": 2.1, "mean_Å": 2.17}, "Nb": {"count": 6, "shortest_Å": 2.58, "mean_Å": 2.84}}, "charge_e": 0.01, "volume_Å³": 17.9, "moment_μB": 0.0, "atoms_near": "N 0.17 0.76 -1.95; N -1.31 -1.57 -0.56; N 0.31 -0.31 2.09; N 0.01 2.14 0.95; Nb -0.94 -1.89 1.48; Nb 1.15 2.28 -0.98; Nb 1.64 1.28 1.88; Nb -1.21 1.08 2.43; Nb -1.05 -0.97 -2.61; Nb -2.99 -0.36 -0.01; N -2.45 -0.75 2.14; N -2.62 0.53 -2.03; N -2.93 1.64 1.00; N 2.85 2.12 0.35; Nb -1.63 3.16 0.40"}, "moving_most_across_the_top": "the guest", "at_the_end": {"neighbours": {"N": {"count": 3, "shortest_Å": 2.07, "mean_Å": 2.08}, "Nb": {"count": 8, "shortest_Å": 2.59, "mean_Å": 2.87}}, "charge_e": -0.14, "volume_Å³": 17.2, "moment_μB": 0.0}, "jump_Å": 2.09, "neighbours_left_behind": 5, "other_atoms_that_moved_over_1_Å": [], "band": [[0.0, 0.0], [0.3, 0.14], [0.7, 0.33], [1.2, 0.83], [1.6, 1.38], [1.9, 1.29], [2.1, 1.09]], "other_bands'_tops_eV": ["1.38", "2.14 (unfinished)", "4.44 (unfinished)"], "moved_with_spin": false, "rise_in_the_cell's_pressure_from_start_to_top_GPa": 0.81}}], "run_times": ["a search for paths on the learned potential PET-MAD-S 1.6 (113 atoms): 4,299 s on 16 vCPUs (AMD EPYC).", "r²SCAN relaxations and elastic bands in our DFT code, for a guest in a void, 12 runs (113 atoms): 33 to 105 s each on one H200.", "searches for saddles and their ends with a learned potential, and not DFT, 6 runs (113 atoms): 59 to 145 s each on one shared H100.", "searches for lower electronic states, and single points in r²SCAN, PBEsol and RPBE, in our DFT code, 9 runs (112 to 113 atoms): 28 to 114 s each on one H200.", "r²SCAN relaxations and elastic bands in our DFT code, for a guest in a void, 2 runs (113 atoms): 38 to 42 s each on one H100.", "searches for lower electronic states, and single points in r²SCAN, PBEsol and RPBE, in our DFT code (113 atoms): 77 s on one H100.", "r²SCAN relaxation of an element's crystal in our DFT code (1 atoms): 9 s on 8 vCPUs (AMD EPYC).", "PBEsol relaxation of an element's crystal in our DFT code (1 atoms): 7 s on 8 vCPUs (AMD EPYC).", "RPBE relaxation of an element's crystal in our DFT code (1 atoms): 9 s on 8 vCPUs (AMD EPYC)."]}